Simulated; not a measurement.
{"formula": "Rb3Nb2Br9", "space_group": "P6_3/mmc", "property": "band gap and magnetic moments under pressure", "method": {"name": "r²SCAN+rVV10, from cells of slightly less and more volume with the shape and atoms relaxed, at 0 K", "program": "dft", "known_error": "In our tests of r²SCAN on nine mostly stiff crystals without moments, the gap's dE/d ln V was on average 1.0 eV from the measured one and its dE/dP 7 meV per GPa, though a soft crystal's error per GPa can be many times that, and those tests say nothing of a magnet's slopes."}, "notes": ["The remaining notes are on the crystal's structure and ground state.", "Without a U, the gap in r²SCAN+rVV10 of a compound with moments on an open d shell can be several times too narrow.", "r²SCAN+rVV10 can choose the wrong magnetic order, or give one to a crystal that really has none."], "caution": "Some of these results are doubtful; see the notes after them.", "values": {"gap_slope_with_pressure_meV_per_GPa": -26.0, "gap_slope_with_log_volume_eV": 0.47, "least_direct_gap_slope_with_log_volume_eV": 0.35, "log_moment_slope_with_log_volume": 0.17, "hydrostatic_bulk_modulus_GPa": 17.9}, "structure": {"cell": {"a": 7.578, "c": 17.659}, "sites": [["Rb", "2b", 0, 0, 0.25], ["Rb", "4f", "1/3", "2/3", 0.0706], ["Nb", "4f", "1/3", "2/3", 0.6741], ["Br", "6h", 0.4903, 0.9806, 0.25], ["Br", "12k", 0.17, 0.34, 0.5908]], "relaxed_in": "r²SCAN+rVV10", "starting_structure": "a measured one from the Crystallography Open Database"}, "ground_state": {"method": "r²SCAN+rVV10", "program": "dft", "energy_above_hull_meV_per_atom": 0, "band_gap_eV": 0.7, "magnetic_order": "antiferromagnetic"}, "notes_on_the_results": {"notes": ["With 2% less and more volume (steps of 0.02 in ln V), and the shape and atoms relaxed, in the same magnetic order, the pressure changes by +0.39 and −0.33 GPa, which is a bulk modulus of 17.9 GPa. Each 1% of volume changes a by 0.33% and c by 0.33%.", "The r²SCAN+rVV10 gap changes by −10 meV when squeezed and by +9 meV when stretched, so dE/d ln V is 0.47 eV and dE/dP is −26.0 meV per GPa.", "The least direct gap changes by −7 meV when squeezed and by +7 meV when stretched, so its dE/d ln V is 0.35 eV and its dE/dP is −19.2 meV per GPa.", "The integral of the spin density's size, which is 0.15 μB per atom, changes by −0.36% when squeezed and by +0.33% when stretched, so d ln m/d ln V is 0.17.", "Its elastic constants didn't settle whether the structure is mechanically stable, and these results are for it with its symmetry kept.", "A slope of under 1 eV in the volume is within the method's error, so even its sign is unsure."]}, "run_times": {"this_property": ["r²SCAN+rVV10 relaxation in a fixed cell, 6 runs (56 atoms, 45 k-points, spin-polarised): from 1.7 min (1 step) to 5.0 min (5 steps) on 16 vCPUs (AMD EPYC), summing to 22 min.", "r²SCAN+rVV10 single point with band energies, 3 runs (56 atoms, 45 k-points, bands at 23 k-points, spin-polarised): 83 s to 1.7 min each on 16 vCPUs (AMD EPYC), summing to 4.5 min.", "Together these used 7.1 vCPU-hours."]}}